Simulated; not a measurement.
{"formula": "Ca2IrCu", "space_group": "Amm2", "property": "Mössbauer parameters", "of": {"nucleus": "193Ir"}, "method": {"name": "r²SCAN", "program": "dft", "known_error": "These runs use's own PAW data, which differ from the ground state's."}, "notes": ["Spin–orbit coupling is left out, which can move the gradients at and beside Ir. In our tests it moved some heavy elements' by next to nothing, and Bi's in Bi₂Se₃ by over half."], "structure": {"cell": {"a": 4.237, "b": 4.185, "c": 10.281}, "sites": [["Ca", "2a", 0, 0, 0], ["Ca", "2b", 0.5, 0, 0.2842], ["Ir", "2a", 0, 0, 0.7], ["Cu", "2b", 0.5, 0, 0.5862]], "relaxed_in": "r²SCAN", "starting_structure": "a calculated one from the Alexandria database"}, "values": {"sites": {"Ir": {"isomer_shift_mm_per_s": 1.84, "quadrupole_splitting_mm_per_s": 1.66, "Vzz_1e21_V_per_m2": 10.3, "asymmetry": 0.55, "Vzz_axis": "along b"}}}, "ground_state": {"method": "r²SCAN", "program": "dft", "energy_above_hull_meV_per_atom": 74, "magnetic_order": "none"}, "notes_on_the_results": {"notes": ["The parameters are for atoms at rest. Velocities are for the γ ray of 73 keV. The splitting has the sign of eQVzz, for the ground level's tabulated quadrupole moment Q of +751 mb (Stone, IAEA, INDC(NDS)-0833, 2021).", "By Löwdin's projections in the DFT code, Ir's d orbitals hold 8.44 electrons, and dxy + dx²−y² − (dxz + dyz)/2 − dz² is −0.10, with z along the axis of Vzz. These counts move charge from anions to cations, so they compare only between sites with like neighbours, and to about 0.03 electron. A positive imbalance makes Vzz more positive, but uneven p orbitals, which aren't counted, often outweigh it.", "The isomer shift is against Ir metal, from the density at the nucleus by a straight line that is fitted to the measured shifts of 7 sites. So few sites make the known error itself unsure, and five of them are complex ions, which we calculated in salts of our own choice."]}, "run_times": {"this_property": ["r²SCAN single point with electric field gradients (4 atoms, 11,232 k-points): 2.8 min on 4 vCPUs (Intel Xeon).", "r²SCAN single point with electric field gradients on a coarser k-mesh as a check (4 atoms, 4,160 k-points): 1.9 min on 4 vCPUs (Intel Xeon).", "r²SCAN single point (4 atoms, 2,304 k-points): 86 s on 4 vCPUs (Intel Xeon).", "Together these used 25 vCPU-minutes."]}}